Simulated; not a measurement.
{"material": "Pd(001) on TiO₂(001) (brookite structure)", "family": "metal films on oxides and halides", "design": {"metal": "Pd(001)", "substrate": "brookite-TiO2(001)"}, "interface": "Pd(001) on TiO₂(001) (brookite structure)", "metal_structure": "fcc", "model": "A clean film on a clean face, at 0 K. It is strained to a common cell with at least six of its atoms to a layer, and never to a smaller one or a multiple of that, even where the two lattices match, so it usually meets the face at many different sites. The work of adhesion is the work to part them, or twice the metal's surface energy if that is less. The contact angle follows from it by the Young–Dupré equation.", "method": "r²SCAN+rVV10 with PAW at 450 eV, in the DFT code. The learned potential PET-MAD searched for the face's reconstruction and the film's placing, and DFT relaxed the lowest that it found, with the ceramic's lower half held and the film's outer layers rigid. There is no dipole correction. Each material's crystal and surface energy, and an insulator's band edges, were calculated once beforehand, and aren't among this design's timed runs.", "check_against_measurements": {"summary": "The work of adhesion was compared with published wetting, mostly read at second hand (Harding 1970, Ogino 1973, Li 1992, Gladkikh 2015, and others). Nearly all is of liquid drops, whose works were divided by 0.78, the median ratio of the liquids' measured tensions to the calculated surface energies. On 46 pairs, changes were 0.73 J/m² off, against 0.84 for predicting none, but changes of substrate alone were no better than predicting none, and Fe, Co and Ni on silica came out about 1 J/m² too low. So the least change is supported only for a change of metal. A single contact angle, fitted to all pairs, does better, at 0.60. Pairs that reacted in the laboratory were left out, though some are allowed here, such as Ti on MgO. The angle was not scored, and the height and the barrier are unchecked. Three pairs that were found later, on Y₂O₃ and BaTiO₃, were missed by 0.4 to 0.6 J/m², and leave those figures nearly as they are. Only 16 of the listed crystals were compared, so the rest are unchecked, as are films of Sb, Bi and compounds.", "properties": {"work of adhesion": {"bar": "missed, with an error in a change of 0.73 J/m² where at most 0.45 was allowed, and 73% of signs right where 80% were needed", "least_change_taken_as_resolved": "0.8 J/m²"}}, "failed": {"a work of adhesion's change between two substrates": "an error in a change of 0.68 J/m², against a bar of 0.45 and 0.60 for predicting no change"}}, "known_limit": "The work to part is the strained film's, while the metal's surface energy is the unstrained one. The contact angle, the cap on the work of adhesion and any interface energy therefore mix the two, and may be biased where the strain changes the film's area by over 5%, as it does in this cell. The size of that bias wasn't calculated.", "warnings": ["There is no Hubbard U, and no spin unless the metal is a magnet, so electrons that pass to the oxide's cations are poorly described."], "work_of_adhesion_J_per_m2": 1.27, "work_to_part_J_per_m2": 1.27, "work_to_part_before_sides_relax_J_per_m2": 1.54, "work_to_part_by_PET_MAD_J_per_m2": 0.83, "given_back_as_sides_relax_J_per_m2": {"film": 0.02, "ceramic": 0.25}, "contact_angle_degrees": 113, "metal_surface_energy_J_per_m2": 2.1, "ceramic_surface_energy_mean_of_both_faces_J_per_m2": 1.31, "first_layer_above_highest_ceramic_atom_angstrom": 1.87, "first_layer_to_nearest_ceramic_atom": {"Pd–O": {"least_angstrom": 2.07, "mean_angstrom": 2.45, "film_atoms": 20, "film_atoms_near_the_least": 13, "near_means_within_angstrom": 0.35}, "Pd–Ti": {"least_angstrom": 2.51, "mean_angstrom": 3.05, "film_atoms": 20, "film_atoms_near_the_least": 6, "near_means_within_angstrom": 0.35}}, "in_the_top_angstrom_of_a_cell_of_the_bare_face": "4 O and 2 Ti", "area_angstrom2": 140.9, "film_principal_strains": [-0.0179, -0.0528], "angle_as_laid_between_film_shortest_in_plane_bond_and_face_shortest_repeat_degrees": 30.8, "k_mesh": [3, 2, 1], "electron_barrier_with_HSE06_edges_eV": 1.02, "ceramic_HSE06_gap_on_its_mesh_eV": 3.87, "barrier_range_over_the_middle_atoms_eV": 0.48, "barrier_definition": "The bulk's HSE06 conduction edge, lined up on the electrostatic potential at the slab's middle atoms, less the slab's r²SCAN+rVV10 Fermi level. The range is the span of those atoms' line-ups. That span is between single sites of a thin, relaxed slab, and isn't the mean's error. In 173 test designs the innermost atoms alone moved the mean by at most about 0.25 eV.", "bulk_HSE06_and_r2SCAN_edges_seconds_on_16_CPUs": 169, "crystals": ["TiO₂ is indexed in Pbca, with a = 5.121 Å, b = 9.170 Å, c = 5.443 Å, as DFT relaxed it. It started from the Crystallography Open Database's entry 9009087, which PET-MAD relaxed first."], "structure_relaxed_by_PET_MAD": {"cell_angstrom": [[5.121, 9.17, 0.0], [-10.242, 9.17, 0.0], [0.0, 0.0, 29.091]], "elements": ["O", "O", "O", "O", "O", "O", "O", "O", "O", "O", "O", "O", "Ti", "Ti", "Ti", "Ti", "Ti", "Ti", "Ti", "Ti", "Ti", "Ti", "Ti", "Ti", "O", "O", "O", "O", "O", "O", "O", "O", "O", "O", "O", "O", "O", "O", "O", "O", "O", "O", "O", "O", "O", "O", "O", "O", "Ti", "Ti", "Ti", "Ti", "Ti", "Ti", "Ti", "Ti", "Ti", "Ti", "Ti", "Ti", "O", "O", "O", "O", "O", "O", "O", "O", "O", "O", "O", "O", "O", "O", "O", "O", "O", "O", "O", "O", "O", "O", "O", "O", "Ti", "Ti", "Ti", "Ti", "Ti", "Ti", "Ti", "Ti", "Ti", "Ti", "Ti", "Ti", "O", "O", "O", "O", "O", "O", "O", "O", "O", "O", "O", "O", "O", "O", "O", "O", "O", "O", "O", "O", "O", "O", "O", "O", "Ti", "Ti", "Ti", "Ti", "Ti", "Ti", "Ti", "Ti", "Ti", "Ti", "Ti", "Ti", "O", "O", "O", "O", "O", "O", "O", "O", "O", "O", "O", "O", "Pd", "Pd", "Pd", "Pd", "Pd", "Pd", "Pd", "Pd", "Pd", "Pd", "Pd", "Pd", "Pd", "Pd", "Pd", "Pd", "Pd", "Pd", "Pd", "Pd", "Pd", "Pd", "Pd", "Pd", "Pd", "Pd", "Pd", "Pd", "Pd", "Pd", "Pd", "Pd", "Pd", "Pd", "Pd", "Pd", "Pd", "Pd", "Pd", "Pd", "Pd", "Pd", "Pd", "Pd", "Pd", "Pd", "Pd", "Pd", "Pd", "Pd", "Pd", "Pd", "Pd", "Pd", "Pd", "Pd", "Pd", "Pd", "Pd", "Pd", "Pd", "Pd", "Pd", "Pd", "Pd", "Pd", "Pd", "Pd", "Pd", "Pd", "Pd", "Pd", "Pd", "Pd", "Pd", "Pd", "Pd", "Pd", "Pd", "Pd"], "positions_angstrom": [[-4.545, 13.828, 5.5], [0.576, 4.658, 5.5], [-4.545, 4.658, 5.5], [-3.136, 9.242, 5.5], [-8.257, 9.242, 5.5], [1.985, 9.242, 5.5], [-7.317, 6.68, 5.737], [2.926, 6.68, 5.737], [-2.196, 6.68, 5.737], [-0.364, 11.265, 5.736], [-5.485, 11.265, 5.736], [-0.364, 2.095, 5.736], [-1.922, 10.387, 6.2], [-7.043, 10.387, 6.2], [3.199, 10.387, 6.2], [-5.759, 5.803, 6.2], [-5.759, 14.973, 6.2], [-0.638, 5.803, 6.2], [-8.171, 7.882, 6.796], [2.072, 7.882, 6.796], [-3.05, 7.882, 6.796], [-4.632, 12.467, 6.796], [0.49, 3.297, 6.796], [0.49, 12.467, 6.796], [-2.888, 11.688, 7.031], [-8.009, 11.688, 7.031], [2.233, 11.688, 7.031], [-4.793, 16.273, 7.031], [0.328, 7.103, 7.031], [-4.793, 7.103, 7.031], [-1.016, 13.668, 7.357], [-6.137, 13.668, 7.357], [-1.016, 4.498, 7.357], [-6.665, 9.082, 7.356], [3.577, 9.082, 7.356], [-1.544, 9.082, 7.356], [-3.541, 13.688, 8.391], [1.58, 4.518, 8.391], [-3.541, 4.518, 8.391], [-9.261, 9.103, 8.391], [0.981, 9.103, 8.391], [-4.14, 9.103, 8.391], [-0.268, 11.602, 8.517], [-5.39, 11.602, 8.517], [-0.268, 2.433, 8.517], [-7.413, 7.018, 8.518], [2.829, 7.018, 8.518], [-2.292, 7.018, 8.518], [-5.738, 8.009, 8.71], [-5.738, 17.179, 8.71], [-0.617, 8.009, 8.71], [-1.943, 12.594, 8.71], [-7.064, 12.594, 8.71], [-1.943, 3.425, 8.71], [-4.412, 10.352, 9.699], [-9.533, 10.352, 9.699], [0.709, 10.352, 9.699], [-3.27, 14.937, 9.699], [1.852, 5.767, 9.699], [-3.27, 5.767, 9.699], [-4.939, 15.868, 9.786], [0.182, 6.699, 9.786], [-4.939, 6.699, 9.786], [-2.742, 11.284, 9.786], [-7.864, 11.284, 9.786], [2.379, 11.284, 9.786], [-1.62, 13.845, 9.997], [-6.741, 13.845, 9.997], [-1.62, 4.675, 9.997], [-0.941, 9.26, 9.997], [-6.062, 9.26, 9.997], [4.18, 9.26, 9.997], [-4.18, 13.85, 11.132], [0.94, 4.678, 11.128], [-4.193, 4.675, 11.123], [-3.496, 9.262, 11.128], [-8.624, 9.26, 11.136], [1.625, 9.254, 11.12], [-2.353, 15.885, 11.318], [2.774, 6.708, 11.319], [-2.346, 6.71, 11.315], [-0.217, 11.297, 11.31], [-5.333, 11.296, 11.311], [-0.219, 2.125, 11.312], [-1.862, 10.355, 11.43], [-6.98, 10.334, 11.426], [3.257, 10.345, 11.413], [-5.83, 5.769, 11.425], [-5.814, 14.938, 11.428], [-0.7, 5.764, 11.417], [-8.325, 8.002, 12.424], [1.915, 7.99, 12.404], [-3.199, 8.005, 12.41], [-4.478, 12.575, 12.403], [0.648, 3.407, 12.404], [0.612, 12.597, 12.406], [-2.812, 11.607, 12.589], [-7.928, 11.608, 12.57], [2.301, 11.598, 12.566], [-4.883, 16.199, 12.589], [0.243, 7.027, 12.584], [-4.869, 7.024, 12.573], [-0.986, 13.671, 12.743], [-6.1, 13.657, 12.732], [-0.98, 4.481, 12.722], [-6.706, 9.07, 12.74], [3.537, 9.071, 12.735], [-1.584, 9.091, 12.747], [-3.59, 13.639, 13.865], [1.515, 4.469, 13.856], [-3.585, 4.48, 13.826], [-9.218, 9.066, 13.874], [1.026, 9.076, 13.829], [-4.085, 9.045, 13.865], [-0.287, 11.646, 14.068], [-5.388, 11.626, 14.055], [-0.248, 2.449, 14.072], [-7.417, 7.036, 14.081], [2.792, 7.063, 14.094], [-2.289, 7.064, 14.06], [-5.681, 7.874, 14.229], [-5.742, 17.128, 14.206], [-0.57, 7.932, 14.216], [-2.008, 12.491, 14.259], [-7.1, 12.519, 14.183], [-1.962, 3.317, 14.149], [-4.49, 10.38, 15.026], [0.672, 1.21, 15.068], [0.666, 10.404, 15.0], [-3.244, 14.973, 15.034], [1.865, 5.797, 15.048], [-3.175, 5.781, 15.003], [-4.862, 15.87, 15.314], [0.224, 6.696, 15.334], [-4.828, 6.657, 15.328], [-2.863, 11.268, 15.374], [-7.948, 11.281, 15.333], [2.285, 11.305, 15.305], [-1.809, 13.784, 15.604], [-6.89, 13.823, 15.492], [-1.731, 4.638, 15.464], [-0.712, 9.248, 15.59], [-5.924, 9.207, 15.512], [4.302, 9.245, 15.526], [0.381, 3.258, 17.548], [1.632, 5.551, 17.606], [-0.736, 6.742, 17.436], [-2.898, 8.362, 17.528], [-5.301, 9.538, 17.501], [-7.442, 11.244, 17.439], [2.841, 7.866, 17.531], [0.471, 9.07, 17.492], [-1.714, 10.706, 17.483], [-4.128, 11.89, 17.473], [-6.185, 13.581, 17.446], [4.14, 10.173, 17.478], [1.706, 11.398, 17.402], [-0.427, 13.011, 17.424], [-2.885, 14.208, 17.533], [-4.975, 15.912, 17.445], [-2.034, 4.468, 17.51], [-4.248, 6.124, 17.442], [-1.598, 16.496, 17.578], [-3.68, 18.161, 17.527], [0.856, 1.485, 19.59], [2.158, 3.763, 19.592], [-0.22, 5.043, 19.597], [-2.476, 6.473, 19.539], [-4.792, 7.826, 19.589], [-7.096, 9.242, 19.598], [3.434, 6.08, 19.587], [1.049, 7.362, 19.59], [-1.233, 8.793, 19.603], [-3.565, 10.137, 19.566], [-5.832, 11.533, 19.547], [4.671, 8.383, 19.575], [2.291, 9.662, 19.549], [0.057, 11.098, 19.527], [-2.26, 12.421, 19.57], [-4.566, 13.813, 19.562], [3.612, 11.91, 19.549], [1.336, 13.373, 19.528], [-0.981, 14.722, 19.578], [-3.303, 16.117, 19.601], [0.307, 3.272, 21.645], [1.588, 5.565, 21.645], [-0.717, 6.94, 21.645], [-3.022, 8.316, 21.645], [-5.326, 9.691, 21.645], [-7.631, 11.066, 21.645], [2.868, 7.857, 21.645], [0.563, 9.233, 21.645], [-1.741, 10.608, 21.645], [-4.046, 11.984, 21.645], [-6.35, 13.359, 21.645], [4.148, 10.15, 21.645], [1.844, 11.525, 21.645], [-0.461, 12.9, 21.645], [-2.766, 14.276, 21.645], [-5.07, 15.651, 21.645], [-1.997, 4.648, 21.645], [-4.302, 6.023, 21.645], [-1.485, 16.568, 21.645], [-3.79, 17.944, 21.645], [0.819, 1.438, 23.591], [2.1, 3.731, 23.591], [-0.205, 5.106, 23.591], [-2.509, 6.482, 23.591], [-4.814, 7.857, 23.591], [-7.118, 9.233, 23.591], [3.38, 6.023, 23.591], [1.075, 7.399, 23.591], [-1.229, 8.774, 23.591], [-3.534, 10.15, 23.591], [-5.838, 11.525, 23.591], [4.66, 8.316, 23.591], [2.356, 9.691, 23.591], [0.051, 11.066, 23.591], [-2.253, 12.442, 23.591], [-4.558, 13.817, 23.591], [3.636, 11.984, 23.591], [1.332, 13.359, 23.591], [-0.973, 14.734, 23.591], [-3.278, 16.11, 23.591]]}, "structure_relaxed_by_DFT": {"cell_angstrom": [[5.121, 9.17, 0.0], [-10.242, 9.17, 0.0], [0.0, 0.0, 29.091]], "elements": ["O", "O", "O", "O", "O", "O", "O", "O", "O", "O", "O", "O", "Ti", "Ti", "Ti", "Ti", "Ti", "Ti", "Ti", "Ti", "Ti", "Ti", "Ti", "Ti", "O", "O", "O", "O", "O", "O", "O", "O", "O", "O", "O", "O", "O", "O", "O", "O", "O", "O", "O", "O", "O", "O", "O", "O", "Ti", "Ti", "Ti", "Ti", "Ti", "Ti", "Ti", "Ti", "Ti", "Ti", "Ti", "Ti", "O", "O", "O", "O", "O", "O", "O", "O", "O", "O", "O", "O", "O", "O", "O", "O", "O", "O", "O", "O", "O", "O", "O", "O", "Ti", "Ti", "Ti", "Ti", "Ti", "Ti", "Ti", "Ti", "Ti", "Ti", "Ti", "Ti", "O", "O", "O", "O", "O", "O", "O", "O", "O", "O", "O", "O", "O", "O", "O", "O", "O", "O", "O", "O", "O", "O", "O", "O", "Ti", "Ti", "Ti", "Ti", "Ti", "Ti", "Ti", "Ti", "Ti", "Ti", "Ti", "Ti", "O", "O", "O", "O", "O", "O", "O", "O", "O", "O", "O", "O", "Pd", "Pd", "Pd", "Pd", "Pd", "Pd", "Pd", "Pd", "Pd", "Pd", "Pd", "Pd", "Pd", "Pd", "Pd", "Pd", "Pd", "Pd", "Pd", "Pd", "Pd", "Pd", "Pd", "Pd", "Pd", "Pd", "Pd", "Pd", "Pd", "Pd", "Pd", "Pd", "Pd", "Pd", "Pd", "Pd", "Pd", "Pd", "Pd", "Pd", "Pd", "Pd", "Pd", "Pd", "Pd", "Pd", "Pd", "Pd", "Pd", "Pd", "Pd", "Pd", "Pd", "Pd", "Pd", "Pd", "Pd", "Pd", "Pd", "Pd", "Pd", "Pd", "Pd", "Pd", "Pd", "Pd", "Pd", "Pd", "Pd", "Pd", "Pd", "Pd", "Pd", "Pd", "Pd", "Pd", "Pd", "Pd", "Pd", "Pd"], "positions_angstrom": [[-4.545, 13.828, 5.5], [0.576, 4.658, 5.5], [-4.545, 4.658, 5.5], [-3.136, 9.242, 5.5], [-8.257, 9.242, 5.5], [1.985, 9.242, 5.5], [-7.317, 6.68, 5.737], [2.926, 6.68, 5.737], [-2.196, 6.68, 5.737], [-0.364, 11.265, 5.736], [-5.485, 11.265, 5.736], [-0.364, 2.095, 5.736], [-1.922, 10.387, 6.2], [-7.043, 10.387, 6.2], [3.199, 10.387, 6.2], [-5.759, 5.803, 6.2], [-5.759, 14.973, 6.2], [-0.638, 5.803, 6.2], [-8.171, 7.882, 6.796], [2.072, 7.882, 6.796], [-3.05, 7.882, 6.796], [-4.632, 12.467, 6.796], [0.49, 3.297, 6.796], [0.49, 12.467, 6.796], [-2.888, 11.688, 7.031], [-8.009, 11.688, 7.031], [2.233, 11.688, 7.031], [-4.793, 16.273, 7.031], [0.328, 7.103, 7.031], [-4.793, 7.103, 7.031], [-1.016, 13.668, 7.357], [-6.137, 13.668, 7.357], [-1.016, 4.498, 7.357], [-6.665, 9.082, 7.356], [3.577, 9.082, 7.356], [-1.544, 9.082, 7.356], [-3.541, 13.688, 8.391], [1.58, 4.518, 8.391], [-3.541, 4.518, 8.391], [-9.261, 9.103, 8.391], [0.981, 9.103, 8.391], [-4.14, 9.103, 8.391], [-0.268, 11.602, 8.517], [-5.39, 11.602, 8.517], [-0.268, 2.433, 8.517], [-7.413, 7.018, 8.518], [2.829, 7.018, 8.518], [-2.292, 7.018, 8.518], [-5.738, 8.009, 8.71], [-5.738, 17.179, 8.71], [-0.617, 8.009, 8.71], [-1.943, 12.594, 8.71], [-7.064, 12.594, 8.71], [-1.943, 3.425, 8.71], [-4.412, 10.352, 9.699], [-9.533, 10.352, 9.699], [0.709, 10.352, 9.699], [-3.27, 14.937, 9.699], [1.852, 5.767, 9.699], [-3.27, 5.767, 9.699], [-4.939, 15.868, 9.786], [0.182, 6.699, 9.786], [-4.939, 6.699, 9.786], [-2.742, 11.284, 9.786], [-7.864, 11.284, 9.786], [2.379, 11.284, 9.786], [-1.62, 13.845, 9.997], [-6.741, 13.845, 9.997], [-1.62, 4.675, 9.997], [-0.941, 9.26, 9.997], [-6.062, 9.26, 9.997], [4.18, 9.26, 9.997], [-4.171, 13.853, 11.117], [0.949, 4.685, 11.116], [-4.181, 4.684, 11.108], [-3.502, 9.268, 11.107], [-8.628, 9.268, 11.124], [1.618, 9.262, 11.103], [-2.359, 15.886, 11.314], [2.77, 6.708, 11.302], [-2.35, 6.711, 11.305], [-0.208, 11.302, 11.298], [-5.321, 11.298, 11.308], [-0.208, 2.125, 11.309], [-1.855, 10.362, 11.426], [-6.969, 10.342, 11.43], [3.266, 10.346, 11.419], [-5.834, 5.772, 11.43], [-5.819, 14.938, 11.429], [-0.701, 5.766, 11.425], [-8.34, 8.005, 12.421], [1.9, 7.984, 12.393], [-3.216, 8.0, 12.394], [-4.457, 12.58, 12.406], [0.673, 3.406, 12.405], [0.647, 12.591, 12.398], [-2.797, 11.618, 12.544], [-7.905, 11.632, 12.518], [2.317, 11.606, 12.538], [-4.889, 16.208, 12.533], [0.23, 7.039, 12.545], [-4.881, 7.035, 12.532], [-0.98, 13.67, 12.733], [-6.093, 13.662, 12.728], [-0.979, 4.479, 12.711], [-6.704, 9.077, 12.734], [3.542, 9.068, 12.713], [-1.581, 9.093, 12.727], [-3.579, 13.634, 13.86], [1.512, 4.456, 13.852], [-3.58, 4.474, 13.814], [-9.222, 9.051, 13.867], [1.038, 9.077, 13.801], [-4.082, 9.046, 13.83], [-0.253, 11.641, 14.03], [-5.364, 11.626, 14.043], [-0.23, 2.442, 14.06], [-7.421, 7.042, 14.062], [2.782, 7.056, 14.052], [-2.302, 7.076, 14.04], [-5.703, 7.898, 14.213], [-5.76, 17.119, 14.184], [-0.604, 7.973, 14.198], [-1.962, 12.511, 14.226], [-7.076, 12.527, 14.18], [-1.927, 3.334, 14.148], [-4.452, 10.376, 15.005], [0.66, 1.19, 15.08], [0.7, 10.403, 14.976], [-3.224, 14.974, 15.04], [1.854, 5.803, 15.043], [-3.175, 5.783, 14.988], [-4.843, 15.87, 15.261], [0.222, 6.731, 15.284], [-4.815, 6.668, 15.277], [-2.83, 11.264, 15.319], [-7.941, 11.262, 15.25], [2.295, 11.33, 15.289], [-1.74, 13.779, 15.549], [-6.859, 13.847, 15.453], [-1.69, 4.667, 15.417], [-0.739, 9.295, 15.528], [-5.915, 9.219, 15.491], [4.231, 9.244, 15.462], [0.329, 3.268, 17.456], [1.594, 5.547, 17.522], [-0.681, 6.92, 17.361], [-3.012, 8.278, 17.469], [-5.28, 9.699, 17.457], [-7.615, 11.116, 17.359], [2.816, 7.839, 17.436], [0.576, 9.241, 17.43], [-1.797, 10.589, 17.354], [-4.073, 12.026, 17.428], [-6.312, 13.417, 17.402], [4.155, 10.15, 17.394], [1.809, 11.562, 17.381], [-0.508, 12.901, 17.355], [-2.833, 14.329, 17.493], [-5.088, 15.761, 17.389], [-1.975, 4.652, 17.464], [-4.342, 6.031, 17.382], [-1.559, 16.604, 17.445], [-3.767, 18.017, 17.457], [0.81, 1.454, 19.485], [2.111, 3.728, 19.501], [-0.22, 5.1, 19.508], [-2.497, 6.487, 19.469], [-4.816, 7.848, 19.492], [-7.119, 9.263, 19.499], [3.398, 6.045, 19.494], [1.057, 7.406, 19.498], [-1.237, 8.794, 19.474], [-3.558, 10.155, 19.471], [-5.854, 11.546, 19.458], [4.641, 8.34, 19.492], [2.316, 9.701, 19.46], [0.026, 11.098, 19.439], [-2.262, 12.434, 19.468], [-4.576, 13.834, 19.484], [3.613, 11.964, 19.469], [1.311, 13.376, 19.437], [-0.978, 14.739, 19.484], [-3.292, 16.131, 19.493], [0.299, 3.28, 21.526], [1.579, 5.573, 21.526], [-0.725, 6.948, 21.526], [-3.03, 8.324, 21.526], [-5.334, 9.699, 21.526], [-7.639, 11.075, 21.526], [2.859, 7.865, 21.526], [0.555, 9.241, 21.526], [-1.75, 10.616, 21.526], [-4.054, 11.992, 21.526], [-6.359, 13.367, 21.526], [4.14, 10.158, 21.526], [1.835, 11.533, 21.526], [-0.469, 12.909, 21.526], [-2.774, 14.284, 21.526], [-5.078, 15.66, 21.526], [-2.006, 4.656, 21.526], [-4.31, 6.031, 21.526], [-1.494, 16.576, 21.526], [-3.798, 17.952, 21.526], [0.811, 1.447, 23.472], [2.091, 3.739, 23.472], [-0.213, 5.114, 23.472], [-2.518, 6.49, 23.472], [-4.822, 7.865, 23.472], [-7.127, 9.241, 23.472], [3.372, 6.031, 23.472], [1.067, 7.407, 23.472], [-1.238, 8.782, 23.472], [-3.542, 10.158, 23.472], [-5.847, 11.533, 23.472], [4.652, 8.324, 23.472], [2.347, 9.699, 23.472], [0.043, 11.075, 23.472], [-2.262, 12.45, 23.472], [-4.566, 13.826, 23.472], [3.628, 11.992, 23.472], [1.323, 13.367, 23.472], [-0.982, 14.743, 23.472], [-3.286, 16.118, 23.472]]}, "run_times": ["search of a film's placings with PET-MAD (224 atoms): 309 s on 16 vCPUs (AMD EPYC).", "r²SCAN+rVV10 relaxation of a slab, 5 runs (80 to 224 atoms): 112 to 1,436 s each on 16 vCPUs (AMD EPYC, Intel Xeon).", "r²SCAN+rVV10 levels of a slab (224 atoms): 530 s on 16 vCPUs (Intel Xeon)."]}